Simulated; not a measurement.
{"material": "amorphous Sb₁₆As₁₄Se₇₀", "nominal_atomic_percent": {"As": 14.0, "Sb": 16.0, "Se": 70.0}, "how_its_cells_were_made": "A learned potential (a NEP) cooled 6 melts of about 100 atoms (starting temperature 1200 K) at 0.7 K/ps, under 0.3 GPa, and another, PET-MAD, annealed them. VASP, in r²SCAN+rVV10 without spin, then relaxed each glass's atoms and volume at 0 K. The melts were cooled under a load, which was chosen to bring six trial glasses near their measured densities. So fast a quench leaves more disorder than a real glass has, and the composition may really crystallise or unmix.", "cell": "Number 6 of 6. One cell's values scatter about the glass's.", "atoms_in_the_cell": {"As": 14, "Sb": 16, "Se": 70}, "structure": {"method": "A learned potential's quench, last relaxed in r²SCAN+rVV10 by our DFT code.", "cubic_cell_side_angstrom": 14.272, "positions_angstrom": {"As": [[8.59, 4.01, 5.21], [8.42, 1.89, 10.31], [4.12, 7.92, 9.78], [11.52, 11.29, 12.72], [2.9, 11.68, 1.48], [13.35, 4.5, 13.95], [11.78, 11.22, 5.79], [12.65, 1.05, 1.93], [0.56, 12.0, 7.86], [7.52, 9.71, 11.27], [7.04, 9.69, 7.69], [11.72, 4.81, 3.22], [11.92, 0.84, 10.72], [2.49, 0.31, 3.87]], "Sb": [[5.44, 7.25, 5.46], [6.16, 13.97, 1.01], [12.54, 10.71, 2.31], [4.82, 2.28, 8.67], [2.71, 5.11, 3.57], [5.93, 6.98, 13.54], [3.46, 13.08, 10.05], [6.12, 0.69, 5.33], [9.31, 0.61, 2.96], [9.56, 0.78, 7.14], [1.34, 1.28, 7.17], [8.1, 6.04, 2.28], [11.54, 6.17, 9.62], [12.1, 7.83, 13.37], [6.97, 10.5, 3.89], [1.49, 8.41, 2.48]], "Se": [[12.21, 9.43, 7.46], [5.68, 12.07, 13.39], [1.11, 1.33, 13.99], [7.2, 2.06, 3.02], [9.12, 10.88, 8.02], [13.87, 11.51, 4.77], [7.24, 0.31, 11.7], [3.87, 5.86, 8.56], [5.31, 5.09, 3.99], [2.85, 1.34, 10.14], [13.85, 4.5, 2.08], [0.72, 5.28, 9.45], [7.18, 3.93, 10.86], [10.44, 2.44, 5.25], [6.13, 6.0, 7.69], [10.56, 10.29, 0.39], [3.49, 12.65, 12.72], [6.0, 0.03, 8.08], [8.24, 4.74, 14.22], [0.74, 4.44, 7.19], [1.08, 3.5, 13.08], [9.64, 4.56, 8.82], [14.07, 8.4, 6.59], [0.07, 6.51, 13.09], [10.69, 6.56, 1.92], [10.39, 13.32, 9.99], [2.77, 6.52, 1.33], [10.39, 6.52, 11.89], [2.06, 7.25, 4.84], [10.59, 10.13, 3.97], [3.38, 1.2, 0.31], [12.74, 4.54, 6.62], [9.07, 5.78, 6.87], [8.56, 13.07, 1.24], [9.48, 9.35, 9.76], [9.15, 13.15, 12.01], [5.24, 12.86, 3.18], [8.38, 13.49, 5.25], [3.56, 2.09, 2.47], [5.43, 3.35, 12.31], [11.61, 13.75, 3.49], [7.28, 2.68, 6.73], [3.14, 10.3, 3.54], [3.48, 2.51, 6.38], [7.0, 7.34, 11.18], [1.22, 10.18, 0.52], [12.48, 6.3, 5.06], [5.09, 9.16, 2.57], [0.92, 12.4, 10.19], [0.53, 1.48, 4.66], [6.57, 3.08, 0.14], [2.48, 13.1, 6.93], [13.03, 9.62, 11.77], [12.3, 1.67, 8.45], [3.13, 7.42, 11.96], [10.67, 2.37, 1.44], [13.38, 12.65, 13.43], [13.23, 8.13, 2.52], [7.86, 8.03, 4.84], [1.91, 8.95, 9.7], [4.35, 9.04, 13.2], [10.37, 2.48, 11.6], [13.09, 4.19, 10.31], [7.49, 8.26, 1.03], [5.7, 11.0, 6.15], [1.25, 13.25, 2.3], [6.1, 10.79, 9.68], [11.95, 13.88, 7.23], [12.0, 0.22, 14.04], [1.73, 9.72, 7.45]]}}, "density": {"method": "The volume that VASP's r²SCAN+rVV10 gave after the learned potential's quench.", "known_error": "It was about 4% under the measured density in 32 chalcogenide glasses and films.", "g_per_cm3": 4.87}, "thermal_conductivity": {"method": "Calculated by the harmonic theory of Allen and Feldman, in r²SCAN+rVV10 without spin, by our plane-wave PAW DFT code. That relaxed the cell's atoms again at its volume, to 0.003 eV/Å, and found its force constants by perturbation theory, at 300 eV and Γ. They were interpolated to 4×4×4 wavevectors, with the long-ranged forces of the Born charges. A mode's diffusivity sums its couplings to the others by the heat flux, and we gave that sum's delta function a Gaussian's standard deviation of 0.35 meV, which is four spacings of the lower half of the modes. The modes have Bose–Einstein statistics, and the structure is frozen at every temperature. Anharmonicity, the long free paths of sound waves, any electrons' heat and a film's interfaces are left out.", "known_error": "It usually reads low, and it failed its check on changes. For about 35 chalcogenide glasses and films at room temperature, it gave a median of about 0.75 of the measured value, and 0.6 to 1.15 for eight in ten. Most bulk selenides read about 0.7, as did Ge₂Sb₂Te₅, the best-measured film, while one laboratory's films and two Te-rich glasses mostly read high. It followed the changes among bulk Ge–Ga–Se glasses, but among like tellurides it did worse than assuming none. Other temperatures are unchecked, and many such glasses soften or crystallise below 600 K.", "cautions": ["Some of these results are doubtful; see the notes after them."], "at_300_k_w_per_m_k": 0.159, "along_x_y_and_z_at_300_k_w_per_m_k": [0.148, 0.153, 0.176], "by_temperature_w_per_m_k": {"100 K": 0.145, "150 K": 0.153, "200 K": 0.156, "250 K": 0.158, "300 K": 0.159, "400 K": 0.16, "500 K": 0.16, "600 K": 0.161}, "notes_on_the_results": {"cautions": ["In this cell, some interpolated modes away from Γ are imaginary, and are left out."]}}, "run_times": ["r²SCAN+rVV10 relaxation, perturbation theory with a field and Allen–Feldman sums in our DFT code (100 atoms): 1,033 s on 16 vCPUs (AMD EPYC)."]}